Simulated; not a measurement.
{"formula": "Y2Fe3Ni", "space_group": "R-3m", "property": "magnetic ground state among collinear orders", "method": {"name": "r²SCAN", "program": "dft", "known_error": "On metals of V to Ni other than oxides and halides in our tests, it told rightly whether a magnet has a net moment or is an antiferromagnet in 82 of 96, made strong magnets' net moments 14% too large on average, and gave moments to 13 of 22 that have no magnetic order. Its competing phases and elements may have used any of our builds. Put on one zero, their energies agreed within 0.13 meV per atom in nine of ten, but about one magnetic run in fifty ended in another state."}, "notes": ["The moments are spins alone, and a site's is that within a sphere whose radius is about 0.4 of its atom's shortest bond.", "Moments that are too large can reverse the polarisation's sign, as they do in iron.", "r²SCAN puts the magnetic metals Cr, Fe and Co too low in energy beside many of their compounds, so one that has been made can seem unstable, most of all where that element is among its competing phases.", "In our tests r²SCAN made most magnetic metals' net moments too large, a few by over half. A weak moment can be several times too large, and even a large one may not be real."], "caution": "Some of these results are doubtful; see the notes after them.", "values": {"magnetic_order": "ferromagnetic", "kind_of_order_is_decided_in_this_method": true, "net_moment_μB_per_formula_unit": 6.3, "magnetisation_T": 0.74, "site_moments_μB": {"Y": -0.43, "Fe": 2.67, "Ni": 0.59}, "spin_polarisation_at_fermi_level_percent": -52, "list_of_orders": [{"order": "parallel spins", "energy_meV_per_magnetic_atom": 0}, {"order": "spins opposed in none of the Fe–Fe pairs at 2.58 Å and half at 4.54 Å", "energy_meV_per_magnetic_atom": 41}, {"order": "spins opposed in none of the Fe–Fe pairs at 2.58 Å and all at 4.54 Å", "energy_meV_per_magnetic_atom": 76}, {"order": "spins opposed in 1/3 of the Fe–Fe pairs at 2.58 Å and 1/3 at 4.54 Å", "energy_meV_per_magnetic_atom": 114}]}, "structure": {"cell": {"a": 5.151, "c": 12.874}, "sites": [["Y", "6c", 0, 0, 0.3753], ["Fe", "9d", 0.5, 0, 0.5], ["Ni", "3a", 0, 0, 0]], "relaxed_in": "r²SCAN", "starting_structure": "a guess, made by putting other elements into another crystal's structure, and relaxing or resizing it with learned potentials"}, "ground_state": {"method": "r²SCAN", "program": "dft", "energy_above_hull_meV_per_atom": 80}, "notes_on_the_results": {"notes": ["By their coarse meshes of k-points, the list's energies can be several meV off.", "The polarisation is averaged over about 0.1 eV, and is negative since it favours the minority spin.", "The opposed moments on Y are too small to count in the order's name, and over 0.5 μB they would make it ferrimagnetic.", "This is the lowest state found from 11 collinear starts. The list's distances and energies, per Fe or Ni atom, are from rougher runs with fewer k-points, on the structure relaxed from parallel spins. With the two compared states relaxed and with the full k-points, the best other state of short period (spins opposed in none of the pairs at 2.58 Å and all at 4.54 Å) lies 73 meV per Fe or Ni atom higher. An order that turns over less often, as with two layers up and two down, or unevenly, as with one spin in four, lies closer to parallel spins, at +37 meV per Fe or Ni atom with the full k-points, but isn't counted as the best other state. The list leaves out further states, from +140 up."]}}